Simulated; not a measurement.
{"formula": "VN", "space_group": "Fm-3m", "property": "sound speeds, the Debye temperature, and rough estimates of the thermal conductivity", "method": {"name": "Christoffel's equation for sound, starting from the crystal as relaxed in r²SCAN+rVV10", "program": "dft", "in_general": "The elastic constants, from strained cells in the ground state's own method, give the speeds and the Debye temperature. Cahill's model gives the conductivity of a glass, and Slack's formula a rough one for the crystal, with no scattering calculated and the anharmonicity guessed from Poisson's ratio. In our test on 51 measured crystals, with r²SCAN's elastic constants, Slack's was typically off by a factor of 2.6, either way. The ground state's own program gives the stresses. Our own scripts fit the elastic constants to them, and apply the published formulas."}, "structure": {"cell": {"a": 4.138}, "sites": [["V", "4a", 0, 0, 0], ["N", "4b", 0.5, 0.5, 0.5]], "relaxed_in": "r²SCAN+rVV10", "starting_structure": "a measured one from the Crystallography Open Database"}, "values": {"longitudinal_sound_speed_of_a_polycrystal_in_km/s": null, "shear_sound_speed_of_a_polycrystal_in_km/s": null, "Debye_mean_of_the_sound_speeds_in_km/s": null, "highest_sound_speed_in_any_direction_in_km/s": null, "lowest_sound_speed_in_any_direction_in_km/s": null, "acoustic_impedance_of_a_polycrystal_in_MRayl": null, "Debye_temperature_from_the_elastic_constants_in_K": null, "least_lattice_thermal_conductivity_at_300_K_by_Cahill's_model_in_W/(m_K)": null, "lattice_thermal_conductivity_at_300_K_by_Slack's_formula_in_W/(m_K)": null}, "notes_on_the_results": {"notes": ["Sound, from the elastic constants by the DFT code's r²SCAN+rVV10: not settled. A strained cell lies 0.6 meV per atom lower than it would if its stress were linear in the strain, so the stresses give no reliable elastic constants. That can happen where a strain lets an open shell's orbitals or spins settle into another state, or where the crystal is near an instability."]}, "run_times": {"this_calculation": ["r²SCAN+rVV10 relaxation in a fixed cell for the elastic constants, 5 runs (4 atoms, 11,250 k-points, spin-polarised, 1 step): 16 to 84 s each on 16 vCPUs, summing to 4.0 min."]}}